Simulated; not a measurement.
{"step": "CH3CH2CH* → CH3CH2C* + H*", "face": "TiSi(210)", "about": "Part of a network of reactions for the thermal atomic layer deposition of TiSi on itself. The slab was cut from the crystal at rev-vdW-DF2's lattice (a = 6.520, b = 3.632, c = 4.994 Å), and is 8.2 Å thick, with its lowest 56% of atoms held and Si outermost. In rev-vdW-DF2 it had the lowest surface energy of 38 endings of 9 low-index faces that aren't polar, each in its smallest cell, at chemical potentials midway between those of the film's equilibria with its two neighbouring solids. In rev-vdW-DF2's tests of this slab with Cl, CO and an adatom, a finer k-mesh than the energies' moved an energy of adsorption by up to 0.005 eV (0.3%), a wider cell (where the site was the same) by 0.006 eV (0.4%), and more held layers by 0.03 eV (1.6%), where the percentages are of those energies' mean size.", "method": "Plane-wave PAW DFT in our DFT code. rev-vdW-DF2 made the structures and vibrations, from starts that learned potentials proposed, and r²SCAN+rVV10, optB88-vdW and RPBE are single points on those structures. optB88-vdW is close kin to rev-vdW-DF2, so their agreement shows little, and RPBE has no dispersion, so it binds large fragments too weakly. A star marks what is adsorbed. Each fragment is alone in its cell on a clean face, where a film that grows is crowded and rough. Energies are electronic, with no zero-point energy unless they say so. The slab is Ti32Si32, with its lowest 36 atoms held, in a cell of 0.97 nm² by 25 Å, with a dipole correction. Its k-mesh is 2×2 shifted for structures and 3×3 shifted for energies, which are extrapolated from a Gaussian smearing of 0.2 eV. Each energy had a search for lower electronic states. rev-vdW-DF2's also tested for a magnet, and the other methods have spin only where it found one. Wavenumbers are with the slab held still, so by the reduced mass the stretch of a bond to one of its atoms is too low, by up to about half where that atom is much the lighter. Reactants and products are each at their lowest found, and apart, from runs that aren't among those timed here. Atoms count as bonded within 1.22 times the sum of their covalent radii plus 0.1 Å, and hollows of different stacking aren't told apart.", "search": "The learned potential PET-MAD began 18 scans and 40 guesses with the bonds half made, and refined the lowest, which it also tried at 24 other places. Another learned potential climbed from 32 copies of the lowest tops. DFT tried 3 of the lowest paths, and a lower one may exist. Moves between sites and conformers are taken to be faster than the step. One calculator jumped between all these structures, which is the likely cause of any warning on its trajectory's energy.", "known_errors": ["Against 15 barriers of small molecules on Ru, Rh, Ir and NiAl, derived from measurements (three are those of functionals that match molecular beams, one of them RPBE), the mean absolute error was 0.41 eV (46% of the mean size) in rev-vdW-DF2, 0.50 (55%) in r²SCAN+rVV10, 0.35 (39%) in optB88-vdW and 0.16 (18%) in RPBE. On average rev-vdW-DF2 put the 7 from the gas 0.56 eV (77%) too low, the 5 splittings on the surface 0.29 eV (31%) too low and the 3 recombinations 0.28 eV (22%) too high. In rev-vdW-DF2, 29 differences between them of over 0.2 eV (0.87 on average) were 58% off, and 86% had the right sign. So rev-vdW-DF2 missed our pass mark (0.2 eV and 25%, with differences under 50% off and 85% right in sign). RPBE met it. Trends between faces are barely tested. No measured case had a halogen, a precursor or a large ligand, or was on Mo or a silicide.", "A random 162 steps were searched again on PET-MAD alone, about three times as hard and from another seed. In rev-vdW-DF2 its top was over 0.1 eV lower (about 14% of a typical barrier) in 24, and that much higher in 11. Only 10 of the lower ones were converged saddles that lead to the products, and those were at most 0.5 eV lower.", "As a test of the program alone, VASP made r²SCAN+rVV10 single points on the same structures for 1099 steps of smaller fragments without spin. Its barriers differed from our DFT code's by a mean 0.004 eV (0.6% of their mean size), and by at most 0.03."], "outcome": "The top is a saddle that was converged on DFT's forces, with a negative curvature along its mode. DFT relaxations from its two sides gave the structures before and after it. Those could stop at 0.05 eV/Å, so either may be a shelf and no true minimum.", "top_above_the_reactants_eV": {"rev-vdW-DF2": 0.92, "r²SCAN+rVV10": 1.0, "optB88-vdW": 0.97, "RPBE": 0.95, "range": "0.08 eV, 8% of their mean size (0.08 eV without RPBE)"}, "reaction_energy_eV": {"rev-vdW-DF2": 0.4, "r²SCAN+rVV10": 0.4, "optB88-vdW": 0.4, "RPBE": 0.45, "range": "0.05 eV, 12% of their mean size (0.00 eV without RPBE)", "signs": "agree"}, "rates": {"about": "By transition-state theory, at kT/h over the highest in free energy of the top and the two sides, with no tunnelling, diffusion or count of equivalent paths. Where two fragments meet, a constant is per site, and is to be multiplied by both coverages. The adsorbate's atoms vibrate harmonically on a rigid slab, with imaginary modes and those under 50 cm⁻¹ raised to that, which understates the entropy of what is loosely bound.", "°C": [200, 300, 400], "forward": {"rev-vdW-DF2_zero_point_change_to_the_top_eV": -0.15, "rev-vdW-DF2_prefactor_over_the_top_at_300_°C_per_s": "1.2e+13", "log10_rate_constant_per_s": {"rev-vdW-DF2": [4.8, 6.3, 7.4], "r²SCAN+rVV10": [3.9, 5.6, 6.8], "optB88-vdW": [4.3, 5.9, 7.0], "RPBE": [4.5, 6.1, 7.2], "range": [0.9, 0.7, 0.6], "range_without_RPBE": [0.9, 0.7, 0.6]}}, "backward": {"rev-vdW-DF2_zero_point_change_to_the_top_eV": -0.04, "rev-vdW-DF2_prefactor_over_the_top_at_300_°C_per_s": "1.1e+13", "log10_rate_constant_per_s": {"rev-vdW-DF2": [7.8, 8.8, 9.5], "r²SCAN+rVV10": [7.0, 8.1, 8.9], "optB88-vdW": [7.3, 8.4, 9.1], "RPBE": [8.1, 9.0, 9.6], "range": [1.1, 0.9, 0.7], "range_without_RPBE": [0.8, 0.7, 0.6]}}}, "in_rev-vdW-DF2": {"apart": {"CH3CH2CH*": "C to 1 Si and 2 Ti; H to 1 Ti (×2); C to 1 Ti", "CH3CH2C*": "C to 1 Si and 2 Ti; C to 1 Ti; H to 1 Ti", "H*": "H to 1 Si and 2 Ti"}, "along_the_path": {"before": {"eV_against_the_top_on_the_structures_mesh": -0.92, "parting_C1–H2_Å": 1.12, "bonded": "C to 1 Si and 2 Ti; H to 1 Ti (×2); C to 1 Ti"}, "top": {"eV_against_the_top_on_the_structures_mesh": 0.0, "parting_C1–H2_Å": 1.65, "bonded": "C to 1 Si and 2 Ti; H to 1 Ti (×2); C to 1 Ti"}, "after": {"eV_against_the_top_on_the_structures_mesh": -0.5, "parting_C1–H2_Å": 2.62, "bonded": "C to 1 Si and 2 Ti; H to 2 Ti; C to 1 Ti; H to 1 Ti"}}, "at_the_top": {"bonds_to_the_slab_Å": {"C1–Si(s)": [1.97], "C1–Ti(s)": [2.04, 2.15], "H2–Ti(s)": [1.77], "C3–Ti(s)": [2.51], "H4–Ti(s)": [2.05]}, "own_bonds_Å": {"C1–C3": 1.49, "C3–H4": 1.16, "C3–H5": 1.11, "C3–C6": 1.53, "C6–H7": 1.1, "C6–H8": 1.1, "C6–H9": 1.1}, "bader_charge_e": -1.38, "bader_charges_e": {"C1": -1.19, "H2": -0.2, "C3": 0.01, "H4": -0.07, "H5": 0.03, "C6": 0.04, "H7": 0.01, "H8": 0.0, "H9": 0.0}, "work_function_eV": {"clean": 4.59, "with_it": 4.14}, "d_band_centre_of_the_bonded_atoms_when_clean_eV": 1.05, "largest_move_of_a_slab_atom_Å": 0.2, "wavenumbers_cm-1": "1009i 75 108 192 242 267 353 428 523 548 756 920 1041 1054 1094 1257 1291 1356 1433 1438 1471 1604 2354 2912 2940 3013 3019", "structure_Å": "C1 0.00 0.00 0.77; H2 0.51 -1.57 0.75; C3 -0.93 -0.04 1.94; H4 -2.00 0.28 1.65; H5 -1.07 -1.09 2.26; C6 -0.56 0.84 3.14; H7 0.42 0.53 3.54; H8 -0.48 1.90 2.84; H9 -1.31 0.76 3.93; Ti(s) 1.08 -0.83 -0.75; Ti(s) -1.76 0.44 -0.38; Si(s) 0.46 1.76 0.03"}}, "run_times": ["a search for a fragment's poses with the learned potential PET-MAD (73 atoms): 511 s on 16 vCPUs (Intel Xeon).", "a search for a step's saddles with the learned potential PET-MAD (73 atoms): 368 s on 16 vCPUs (Intel Xeon).", "rev-vdW-DF2 search for a saddle and its ends in our DFT code, with the learned potential PET-MAD choosing the steps (73 atoms): 457 s on 16 vCPUs (AMD EPYC).", "rev-vdW-DF2 relaxation of a slab in our DFT code (64 atoms): 52 s on 16 vCPUs (Intel Xeon).", "rev-vdW-DF2 single point on a slab in our DFT code, with a search for lower electronic states, 3 runs (64 to 73 atoms): 60 to 416 s each on 16 vCPUs (AMD EPYC, Intel Xeon).", "r²SCAN+rVV10 single point on a slab in our DFT code, with a search for lower electronic states, 2 runs (64 to 73 atoms): 118 to 346 s each on 16 vCPUs (AMD EPYC, Intel Xeon).", "optB88-vdW single point on a slab in our DFT code, with a search for lower electronic states, 2 runs (64 to 73 atoms): 28 to 72 s each on 16 vCPUs (AMD EPYC, Intel Xeon).", "RPBE single point on a slab in our DFT code, with a search for lower electronic states, 2 runs (64 to 73 atoms): 29 to 32 s each on 16 vCPUs (AMD EPYC, Intel Xeon).", "searches for saddles and their ends with a learned potential, and not DFT (73 atoms): 15 s on one shared H100.", "rev-vdW-DF2 force constants of an adsorbate by finite differences in our DFT code, 2 runs (73 atoms): 420 to 592 s each on 16 vCPUs (AMD EPYC, Intel Xeon)."]}